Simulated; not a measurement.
{"formula": "In2TeO6", "space_group": "P321", "property": "refractive index and optical absorption", "method": {"name": "r²SCAN by independent particles, moved to HSE06's gap, without excitons, local fields, phonons or spin–orbit coupling", "program": "dft", "known_error": "In our tests on 54 crystals with direct gaps over 1.2 eV, it missed the refractive index measured below the gap by 3% on average, while Abbe numbers were about a quarter too high, and absorption near the edge was often only half the measured."}, "notes": ["If p, d or f levels of Te form a band edge, spin–orbit coupling mixes them, which can brighten a weak or forbidden transition, though not one that parity forbids, and can shrink the spread between polarisations.", "The onsets share the error of HSE06's gap. In our tests on 31 oxides and halides of Zn, Cd, Ga, In, Ge, Sn or Sb, HSE06's gap was nearly always narrower than the measured one, by 0.55 eV on average.", "The remaining notes are on the crystal's structure and ground state.", "The gap of an oxide of Zn, Cd, In or tetravalent Sn in r²SCAN is often half the real one."], "structure": {"cell": {"a": 8.924, "c": 4.844}, "sites": [["In", "3e", 0.3698, 0, 0], ["In", "3f", 0.7064, 0, 0.5], ["Te", "1a", 0, 0, 0], ["Te", "2d", "1/3", "2/3", 0.4912], ["O", "6g", 0.0864, 0.2058, 0.2195], ["O", "6g", 0.1285, 0.5887, 0.2675], ["O", "6g", 0.2207, 0.46, 0.7148]], "relaxed_in": "r²SCAN", "starting_structure": "a calculated one from the Materials Project"}, "values": {"refractive_index_at_long_wavelengths": 1.94, "electronic_permittivity": 3.75, "refractive_index_at_589_nm": 1.98, "refractive_index_at_589_nm_by_polarisation": {"across c": 1.99, "along c": 1.96}, "birefringence_at_long_wavelengths": 0.028, "birefringence_at_589_nm": 0.026, "abbe_number": 30, "onset_of_direct_absorption_at_1_per_μm_eV": 3.59, "onset_above_band_gap_eV": 0.5, "onset_of_direct_absorption_at_10_per_μm_eV": 4.78, "direct_absorption_at_589_nm_per_μm": 0, "efficiency_of_an_ideal_solar_cell_0.5_μm_thick_by_direct_absorption_percent": 1.2}, "ground_state": {"method": "r²SCAN", "program": "dft", "energy_above_hull_meV_per_atom": 0, "magnetic_order": "none"}, "notes_on_the_results": {"notes": ["Every transition is moved up by 1.02 eV, which makes the least direct gap 3.09 eV, as in HSE06. That is also its band gap.", "The transition across r²SCAN's least direct gap, at Γ, is forbidden or nearly so: its Kane energy 2|p|²/m is under 0.01 eV. The first transition at that point whose mean Kane energy is 1 eV or more lies 0.44 eV higher.", "Direct absorption that is under 1 per μm, but can still matter in a thick piece, begins at the least direct gap of 3.09 eV.", "Some polarisation reaches 1 per μm at 3.53 eV, and at 3.69 eV all of them do, a spread of 0.16 eV. By axis, it is first reached at 3.69 eV across c and 3.53 eV along c.", "Sunlight (AM1.5G) offers 1.4 mA/cm² above the band gap of 3.09 eV, of which a film 500 nm thick on a mirror, with no reflection at its front, absorbs 0.5. With only the radiative loss of a perfect absorber with that gap, a film's efficiency would be 1.2%.", "The remaining notes are on the crystal's structure and ground state.", "An estimate puts this formula's other structure higher. It rests on a stored DFT result in the DFT code's r²SCAN+rVV10, shifted by a fit to the scale of the DFT code's r²SCAN. Only the shift depends on a structure that a learned potential relaxed."]}, "run_times": {"this_property": ["HSE06 single point with band energies (27 atoms, 36 k-points, bands at 1 k-point): 1.9 min on 16 vCPUs (AMD EPYC).", "r²SCAN single point with independent-particle optics, 2 runs (27 atoms, 72 k-points): 39 s (1 k-point for the optics, 38 empty bands) and 40 min (75 empty bands) on 4 vCPUs (AMD EPYC).", "Together these used 3.2 vCPU-hours."]}}